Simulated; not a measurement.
{"material": "amorphous Sn₆₆Hf₁₈In₁₆ oxide", "family": "amorphous oxide semiconductors", "design": {"base": "Sn", "second": "Hf", "second_percent": 18, "third": "In", "third_percent": 16, "fourth": null, "fourth_percent": 0}, "nominal_atomic_percent": {"Hf": 6.16, "In": 5.48, "O": 65.75, "Sn": 22.6}, "method": "One cell of this glass, which learned potentials quenched from the melt and DFT then relaxed. One cell's values scatter about the glass's. Springs kept the hot anions from pairing. So fast a quench leaves more disorder than a real glass has, and the composition may really crystallise or unmix. VASP then calculated the cells in r²SCAN+rVV10 at one k-point, without spin. A learned potential proposes how the ions follow a strain or a field, and directions in which it slides are pinned. That can leave one cell's modulus a fifth too high. The moduli are Voigt's averages, an upper bound. Neighbours are counted within 1.32 times the cation's usual distance to its three nearest anions, and their means are over the cations. The mean bond length averages each kind of bond's median. The formation energy is from the elements' crystals and molecules, with no correction. The electrons' responses are plain r²SCAN's. The spectrum is of independent electrons on a finer mesh, with the empty bands raised by HSE06's shift. Tauc's line is fitted where α is 30,000 to 200,000 per cm, and no gap is given where it ends well below the cells' lowest transitions. The index is at 633 nm, from ε∞ in a finite field, with that spectrum's dispersion.", "check_against_measurements": {"summary": "Against measurements on dense films and bulk glasses of oxides and oxynitrides, this method's mean error, and its root-mean-square error in a change, were: density 1% low and 5% (45 cases); Young's modulus 18% low and 21% (29 cases); index 1% high and 3% (34 cases); dielectric constant κ 3% low and 37% (76 cases); Tauc gap 13% low and 23% (31 cases, and 1 with no value). Over amorphous materials of all sorts, they were 1% high and 2% for 50 bond lengths, and 1% high and 13% for 53 coordination numbers. No formation energy or thermal conductivity was compared.", "properties": {"density": {"bar": "met", "least_change_taken_as_resolved": "12%"}, "Young's modulus": {"bar": "missed, with an error in a change of 21% (23% among films), against a bar of 11% and 64% for predicting no change", "least_change_taken_as_resolved": "26%"}, "refractive index": {"bar": "missed, with an error in a change of 4.1% among films, against a bar of 3.5% and 19% for predicting no change", "least_change_taken_as_resolved": "7%"}, "dielectric constant κ": {"bar": "missed, with an error in a change of 37% (45% among films), against a bar of 15% and 90% for predicting no change", "least_change_taken_as_resolved": "57%"}, "mean bond length": {"bar": "missed, with an error in a change of 2.7% among films, against a bar of 2% and 22% for predicting no change", "least_change_taken_as_resolved": "4%"}, "mean coordination number": {"bar": "missed, with an error in a change of 13% (15% among films), against a bar of 10% and 69% for predicting no change", "least_change_taken_as_resolved": "17%"}}}, "atoms_in_the_cell": {"Hf": 6, "In": 6, "O": 67, "Sn": 23}, "density_g_per_cm3": 7.242, "youngs_modulus_gpa": 126.034, "mean_coordination": 6.029, "mean_bond_length_angstrom": 2.1, "formation_energy_ev_per_atom": -2.101, "bulk_modulus_gpa": 123.758, "shear_modulus_gpa": 47.371, "failures": [], "structure_from_the_learned_potential": {"cubic_cell_side_angstrom": 10.856, "positions_angstrom": {"Hf": [[3.561, 9.767, 4.72], [2.356, 1.159, 7.146], [9.828, 8.203, 10.641], [4.33, 2.314, 4.91], [3.85, 6.047, 5.597], [4.899, 4.235, 10.68]], "In": [[8.814, 10.38, 8.331], [7.498, 5.113, 8.684], [10.196, 4.906, 0.098], [2.41, 0.8, 10.416], [6.406, 8.187, 7.119], [7.858, 2.976, 5.749]], "O": [[8.346, 1.145, 4.703], [3.731, 4.996, 1.459], [8.168, 4.639, 6.805], [5.116, 4.333, 5.151], [3.012, 5.001, 9.802], [9.156, 1.818, 7.124], [2.451, 3.229, 4.374], [1.118, 4.794, 1.445], [3.347, 0.928, 3.378], [10.282, 0.093, 3.535], [10.335, 10.323, 6.796], [5.791, 3.556, 8.888], [4.914, 6.531, 3.846], [6.004, 8.257, 1.029], [0.716, 2.385, 2.43], [8.217, 7.267, 4.861], [3.744, 0.937, 8.775], [7.429, 9.986, 6.792], [8.68, 6.203, 10.179], [7.987, 9.04, 9.822], [8.868, 1.858, 1.677], [3.678, 7.493, 10.649], [6.194, 1.765, 6.228], [5.345, 9.104, 8.811], [4.367, 9.31, 2.864], [10.124, 5.346, 4.535], [0.928, 2.779, 6.98], [10.317, 8.779, 8.773], [5.902, 2.407, 0.465], [1.877, 7.281, 8.173], [4.588, 10.648, 0.544], [8.016, 7.033, 7.653], [5.946, 5.892, 9.894], [2.481, 9.561, 10.031], [6.71, 0.741, 9.211], [10.258, 2.885, 4.8], [2.03, 5.688, 4.335], [1.922, 10.682, 1.362], [3.283, 2.361, 0.798], [8.667, 3.513, 9.817], [3.0, 7.884, 5.216], [6.312, 4.778, 1.233], [1.365, 0.829, 5.271], [4.014, 0.44, 5.885], [7.247, 0.144, 0.95], [5.608, 9.057, 5.111], [2.461, 9.739, 7.242], [9.254, 4.887, 1.941], [7.648, 3.765, 3.806], [1.76, 9.555, 3.857], [0.482, 3.941, 9.511], [10.832, 5.285, 7.131], [3.741, 2.639, 6.881], [2.56, 4.959, 6.714], [1.118, 1.142, 8.844], [4.639, 3.153, 2.925], [5.775, 1.055, 3.75], [9.395, 1.007, 9.728], [2.375, 7.566, 2.069], [7.087, 6.474, 2.773], [8.631, 7.647, 1.366], [10.691, 7.682, 2.78], [4.597, 7.097, 7.211], [10.08, 9.837, 0.834], [0.506, 6.712, 10.55], [0.113, 7.676, 5.742], [7.539, 9.635, 3.391]], "Sn": [[8.863, 10.604, 2.149], [7.785, 1.863, 10.686], [4.87, 1.331, 1.901], [3.22, 9.111, 1.094], [7.082, 6.575, 0.596], [1.346, 0.555, 3.122], [6.021, 8.179, 3.203], [5.329, 1.823, 8.058], [9.12, 6.627, 3.165], [6.829, 10.769, 5.048], [0.717, 8.773, 7.262], [10.21, 0.929, 5.492], [6.263, 9.829, 10.463], [3.491, 8.361, 8.732], [0.96, 4.261, 5.473], [1.363, 7.552, 3.956], [9.521, 3.22, 2.976], [1.59, 5.276, 8.407], [2.462, 3.573, 2.325], [5.914, 4.775, 3.263], [2.312, 6.187, 0.585], [10.396, 2.421, 8.594], [9.299, 6.318, 6.227]]}}, "structure_relaxed_by_dft": {"cubic_cell_side_angstrom": 10.844, "positions_angstrom": {"Hf": [[3.54, 9.749, 4.77], [2.349, 1.158, 7.134], [9.823, 8.176, 10.616], [4.333, 2.317, 4.902], [3.852, 6.024, 5.603], [4.888, 4.235, 10.66]], "In": [[8.822, 10.376, 8.316], [7.495, 5.122, 8.681], [10.182, 4.884, 0.099], [2.394, 0.787, 10.41], [6.423, 8.176, 7.088], [7.844, 2.984, 5.745]], "O": [[8.343, 1.157, 4.693], [3.723, 4.985, 1.466], [8.127, 4.659, 6.785], [5.129, 4.327, 5.15], [3.019, 4.979, 9.787], [9.149, 1.814, 7.119], [2.458, 3.223, 4.379], [1.105, 4.782, 1.436], [3.352, 0.916, 3.378], [10.267, 0.079, 3.526], [10.328, 10.303, 6.758], [5.779, 3.557, 8.88], [4.896, 6.518, 3.838], [5.979, 8.261, 1.03], [0.71, 2.375, 2.43], [8.19, 7.284, 4.879], [3.726, 0.954, 8.78], [7.439, 9.979, 6.78], [8.687, 6.216, 10.185], [7.988, 9.027, 9.805], [8.856, 1.85, 1.671], [3.691, 7.467, 10.629], [6.192, 1.766, 6.224], [5.356, 9.1, 8.781], [4.333, 9.278, 2.884], [10.093, 5.353, 4.537], [0.918, 2.759, 6.97], [10.338, 8.794, 8.77], [5.891, 2.416, 0.473], [1.891, 7.283, 8.148], [4.591, 10.637, 0.551], [8.033, 7.045, 7.67], [5.943, 5.892, 9.88], [2.502, 9.542, 10.002], [6.692, 0.753, 9.201], [10.247, 2.895, 4.793], [2.025, 5.662, 4.314], [1.925, 10.641, 1.359], [3.268, 2.354, 0.807], [8.65, 3.527, 9.812], [2.991, 7.846, 5.225], [6.298, 4.791, 1.227], [1.376, 0.837, 5.259], [4.031, 0.453, 5.9], [7.242, 0.14, 0.944], [5.585, 9.061, 5.118], [2.486, 9.731, 7.175], [9.25, 4.896, 1.946], [7.629, 3.755, 3.79], [1.75, 9.531, 3.882], [0.493, 3.915, 9.507], [10.799, 5.266, 7.15], [3.728, 2.645, 6.869], [2.54, 4.963, 6.721], [1.1, 1.101, 8.825], [4.636, 3.149, 2.93], [5.779, 1.067, 3.746], [9.381, 1.014, 9.728], [2.338, 7.561, 2.045], [7.076, 6.474, 2.782], [8.607, 7.679, 1.375], [10.661, 7.689, 2.792], [4.614, 7.076, 7.199], [10.09, 9.818, 0.817], [0.525, 6.673, 10.476], [0.117, 7.646, 5.748], [7.518, 9.627, 3.39]], "Sn": [[8.857, 10.561, 2.131], [7.772, 1.871, 10.679], [4.862, 1.332, 1.9], [3.238, 9.088, 1.09], [7.071, 6.588, 0.595], [1.346, 0.534, 3.111], [5.999, 8.176, 3.207], [5.314, 1.825, 8.046], [9.094, 6.631, 3.174], [6.826, 10.769, 5.045], [0.731, 8.773, 7.241], [10.206, 0.937, 5.475], [6.261, 9.821, 10.44], [3.512, 8.337, 8.715], [0.957, 4.25, 5.473], [1.361, 7.531, 3.946], [9.499, 3.215, 2.967], [1.569, 5.293, 8.418], [2.449, 3.567, 2.332], [5.906, 4.771, 3.252], [2.314, 6.173, 0.584], [10.39, 2.408, 8.588], [9.291, 6.325, 6.232]]}}, "run_times": ["melt and quench on the learned potential PET-MAD-S 1.6, 6 runs (99 to 102 atoms): 2,031 to 4,494 s each on 16 vCPUs (AMD EPYC, Intel Xeon).", "r²SCAN+rVV10 relaxation in VASP, 6 runs (99 to 102 atoms): 551 to 4,670 s each on 16 vCPUs (AMD EPYC, Intel Xeon).", "r²SCAN response to a field in VASP, 4 runs (99 to 102 atoms): 1,113 to 2,651 s each on 16 vCPUs (AMD EPYC, Intel Xeon).", "r²SCAN+rVV10 force constants in VASP, 4 runs (99 to 102 atoms): 766 to 1,321 s each on 16 vCPUs (AMD EPYC, Intel Xeon).", "r²SCAN+rVV10 elastic constants in VASP, 6 runs (99 to 102 atoms): 1,361 to 5,540 s each on 16 vCPUs (AMD EPYC).", "HSE06 levels in VASP, 4 runs (99 to 102 atoms): 215 to 607 s each on 16 vCPUs (AMD EPYC, Intel Xeon).", "r²SCAN optical spectrum in VASP, 4 runs (99 to 102 atoms): 1,335 to 4,028 s each on 16 vCPUs (AMD EPYC, Intel Xeon)."]}